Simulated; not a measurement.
{"formula": "K2CaPbSb2", "space_group": "Ibam", "property": "Bader charges", "method": {"name": "r²SCAN+rVV10, with Bader's analysis of the density", "program": "our DFT code", "known_error": "In our tests on over 100 crystals, our DFT code's and VASP's mean charges of an element differed by 0.01 e in the median, and by about 0.3 e at most, in perchlorates, where our DFT code's match a calculation with all the electrons."}, "notes": ["A Bader charge is not an oxidation state: in a salt it's usually smaller, and in an alloy it also counts how the atoms share the space.", "Our own script averages the atoms' charges, and gives any maximum of the density on a bond between two like atoms of a non-metal or metalloid to those atoms.", "The values leave out spin–orbit coupling.", "The remaining notes are on the crystal's structure and ground state.", "Without spin–orbit coupling, the gap in r²SCAN+rVV10 of a compound of Pb, Bi or Po can be far wider than the real one, as it is in PbTe and Bi₂Te₃."], "values": {"mean_charges_e": {"K": 0.77, "Ca": 1.35, "Pb": 0.16, "Sb": -1.52}, "mean_basin_volumes_Å3": {"K": 26.1, "Ca": 16.6, "Pb": 34.2, "Sb": 62.2}}, "structure": {"cell": {"a": 7.259, "b": 16.797, "c": 7.467}, "sites": [["K", "8j", 0.2254, 0.3211, 0], ["Ca", "4a", 0, 0, 0.25], ["Pb", "4b", 0.5, 0, 0.25], ["Sb", "8j", 0.2397, 0.1094, 0]], "relaxed_in": "r²SCAN+rVV10", "starting_structure": "a calculated one from the Alexandria database"}, "ground_state": {"method": "r²SCAN+rVV10", "program": "our DFT code", "energy_above_hull_meV_per_atom": 45, "magnetic_order": "none"}, "run_times": {"this_property": ["Our DFT code, r²SCAN+rVV10 single point with Bader charges (12 atoms, 75 k-points): 58 s on 4 vCPUs (Intel Xeon)."]}}